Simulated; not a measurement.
{"formula": "SrCa2WN4", "space_group": "Pbca", "property": "refractive index and optical absorption", "method": {"name": "r²SCAN by independent particles, moved to HSE06's gap, without excitons, local fields, phonons or spin–orbit coupling", "program": "dft", "known_error": "In our tests on 54 crystals with direct gaps over 1.2 eV, it missed the refractive index measured below the gap by 3% on average, while Abbe numbers were about a quarter too high, and absorption near the edge was often only half the measured."}, "notes": ["If p, d or f levels of W form a band edge, spin–orbit coupling mixes them, which can brighten a weak or forbidden transition, though not one that parity forbids.", "The onsets share the error of HSE06's gap. In our tests on 150 semiconductors to which it gave 1 to 4 eV, HSE06 missed the measured gap by 0.3 eV on average, and was up to about 1 eV too narrow in ionic ones.", "Coordinates of k are in the reciprocal axes of the conventional cell.", "The remaining notes are on the crystal's structure and ground state.", "The gap in r²SCAN is typically 20 to 30% too narrow, by our tests."], "values": {"refractive_index_at_long_wavelengths": 2.26, "electronic_permittivity": 5.11, "refractive_index_at_589_nm": 2.36, "refractive_index_at_589_nm_by_polarisation": {"along a": 2.34, "along b": 2.37, "along c": 2.37}, "birefringence_at_long_wavelengths": 0.026, "birefringence_at_589_nm": 0.03, "abbe_number": 17, "onset_of_direct_absorption_at_1_per_μm_eV": 3.79, "onset_above_band_gap_eV": 0.08, "onset_of_direct_absorption_at_10_per_μm_eV": 3.95, "direct_absorption_at_589_nm_per_μm": 0, "efficiency_of_an_ideal_solar_cell_0.5_μm_thick_by_direct_absorption_percent": 0.3}, "structure": {"cell": {"a": 9.284, "b": 11.32, "c": 10.15}, "sites": [["Sr", "8c", 0.1881, 0.118, 0.2221], ["Ca", "8c", 0.0284, 0.1018, 0.6216], ["Ca", "8c", 0.1322, 0.6395, 0.533], ["W", "8c", 0.1913, 0.1118, 0.8983], ["N", "8c", 0.0535, 0.0042, 0.8385], ["N", "8c", 0.1056, 0.2309, -0.0014], ["N", "8c", 0.1829, 0.5268, 0.0063], ["N", "8c", 0.2068, 0.6738, 0.7566]], "relaxed_in": "r²SCAN", "starting_structure": "a measured one from the Crystallography Open Database"}, "ground_state": {"method": "r²SCAN", "program": "dft", "energy_above_hull_meV_per_atom": 0, "magnetic_order": "none"}, "notes_on_the_results": {"notes": ["Every transition is moved up by 0.68 eV, which makes the least direct gap 3.72 eV, as in HSE06. That is also its band gap, to within 0.02 eV.", "The transition across r²SCAN's least direct gap, at a point near k = (0, 0.25, 0), is forbidden or nearly so: its Kane energy 2|p|²/m is under 0.01 eV. The first transition at that point whose mean Kane energy is 1 eV or more lies 0.54 eV higher.", "The polarisations' onsets lie close together: their spread, from where one reaches 1 per μm to where all do, is 0.03 eV.", "Up to 11 eV, the mean ε₂, smoothed, has peaks of 5.9 at 4.9 eV and 6.5 at 7.6 eV."]}, "run_times": {"this_property": ["HSE06 single point with band energies (64 atoms, 4 k-points, bands at 6 k-points): 66 s on 32 vCPUs (AMD EPYC).", "r²SCAN single point with independent-particle optics, 2 runs (64 atoms, 3×3×3 k-mesh): 59 s (1 k-point for the optics, 266 empty bands) and 26 min (374 empty bands) on 16 vCPUs (AMD EPYC).", "Together these used 7.7 vCPU-hours."]}}